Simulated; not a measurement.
{"subject": "A step of wet etching: the Si–O bond of Si(OH)₃–OH, attacked in water by H₂SO₄, with 3 further water molecules", "context": "The molecule can be a dissolved product of etching. The etchant is met in hot sulfuric acid. Clusters and etchants are crossed systematically, so this needn't be a workable etch, and one step's rate isn't a film's etch rate.", "cluster_smiles": "O[Si:1](O)(O)[OH:2]", "etchant_smiles": "[OH:3]S(O)(=O)=O", "numbered_atoms": "1 is the centre, 2 leaves it, and 3 or an atom like it attacks. Protons on N, O, S and halogens are free to move, so the names are of the starting forms.", "total_charge": 0, "method": {"search": "A learned potential (OrbMol-v2), with a correction for the solvent that we fitted to DFT, searched at random for the complexes, intermediates and saddles, with protons passing directly or by way of the other molecules. It kept only paths on which the named etchant breaks the named bond, though a water may bind the centre too, and which leave the cluster's other bonds whole. So an attack by another of the molecules, on another bond or on a capping group may be faster. Most of that search ran on a quicker network that we taught to copy the potential, which then refined the lowest. All structures are closed shells, so no path by way of radicals, or of the solid's own electrons and holes, was searched.", "structures_and_vibrations": "B3LYP-D4 in PySCF, in a C-PCM continuum of water with SMD's radii (but at least 2 Å for metals), then converged the lowest candidates, followed each saddle downhill to both its ends by relaxations in short steps, and gave the vibrations, by differences of its forces. Its basis is def2-SVP on H to F, and def2-TZVP on heavier atoms without the main groups' f functions, with diffuse functions on N, chalcogens and halogens. Every structure, vibration and energy here is from DFT or beyond. ", "energies": "Final energies are single points by PySCF, in the def2-TZVPD basis with density fitting, in SMD's continuum of water at 25 °C, with SMD18's radii for Br and I and at least 2 Å for each metal. Elements past Kr have def2's scalar-relativistic core potentials, and there is no other relativity, no spin–orbit coupling and no counterpoise correction. The second continuum is C-PCM, with 1.2 times the van der Waals radii (1.32 Å for H, and at least 2.4 Å for metals) and no surface tensions. The values in a vacuum are on the same structures. There most ions with two or more negative charges don't bind their last electrons, which only the basis holds in. CCSD(T) is a composite estimate of its basis limit in a vacuum, with ωB97M-V's solvation energy added: Hartree–Fock in quadruple zeta, MP2's correlation extrapolated from triple and quadruple zeta (both by PySCF), and Psi4's DLPNO-CCSD(T) less its local MP2 in triple zeta, with its normal cut-offs, but for a tight one on pairs and looser ones on triples. The bases are jun-cc-pV(n+d)Z for H, B to F and Al to Cl, cc-pwCVnZ for the d block, and aug-cc-pwCVnZ less its highest diffuse shell for the heavier p block, with core potentials from Cu on. The d block's outer cores and the heavier p block's d shells are correlated, and other cores are frozen. On 14 small reactions of ours, the local approximation was 0.014 eV (0.6% of their mean size) from canonical CCSD(T) on average, and at most 0.04 eV (3%), and bound every complex a little too weakly.", "charges_and_bond_orders": "Charges, Wiberg's bond orders (both in intrinsic atomic orbitals) and frontier levels are ωB97M-V's in SMD. Atoms are numbered by their lines in that point's own structure, and angles are in degrees.", "free_energies": "A free energy adds to each method's energy the zero-point and thermal terms of a rigid rotor and harmonic oscillator, with Grimme's free-rotor entropy for soft modes, at 1 mol/L. Each state is the lowest arrangement that was found for it, with no symmetry number or entropy of conformers, so values are for one bond. Changes of conformer and of hydrogen bonds, the moves of protons away from an intermediate's centre or within the reactants' and products' complexes, and a metal's uptake of water are all taken to be fast.", "barriers_and_rates": "The barrier is the largest rise in free energy along the path, from the separate reactants, their complex, or any intermediate that is reached before that rise's top. B3LYP-D4, with estimated thermal terms, judges which minima off the path are so reached. But where such a minimum seemed deep enough to raise the barrier, and its way in lay within about 30 kJ/mol of that top, ωB97M-V at 25 °C settles it for all methods. Every method's barrier is along the path that is lowest by ωB97M-V, which needn't be its own lowest. Rates are Eyring's, with no tunnelling or recrossing. The continuum is that of pure water at 25 °C at every temperature, which is a rough stand-in for a hot or concentrated bath, and its own entropy is counted in the energy. Bringing molecules together costs a gas's entropy here, so a barrier from the separate reactants probably grows too fast with temperature, by roughly 15 kJ/mol in 100 K, and these rates give no reliable activation energy."}, "known_errors": "These calculations missed their check against measurements, in every method. On 31 measured rates of molecules in water, ωB97M-V's barriers are 13 kJ/mol (17%) off on average, which is over a hundredfold in rate. It orders 49 of 53 clearly different pairs of molecules' rates rightly, but its differences are about as far off as the measured ones are large. Against 19 etch rates of Si, Ge and their compounds, each taken as one site's barrier, it's 27 kJ/mol (30%) off, and orders only 16 of 21 clear pairs rightly, so it doesn't predict selectivities. Its 22 activation energies are 30 kJ/mol (51%) too low on average. No molecule tested an oxidation, fluoride's attack on Si, or any bond of Si or Ge but Si–O, and nothing tested HfO₂, ZrO₂, a low-k film or any III–V compound but AlN. For Si–O bonds, ωB97M-V's barriers are 13 kJ/mol (19%) too high on average for four methylsiloxanes with H₃O⁺ and OH⁻, but 30 (30%) too low against six etch rates of silica. In our own tests, three new searches in place of the one, with an earlier and less thorough way of following them up, moved 102 barriers by 4 kJ/mol (6%) on average, 13 of them by over 10, and by at most 26. Converging and vibrating the structures again in a triple-zeta basis on every atom moved 21 smaller cases' barriers by 1.2 kJ/mol (1.4%) on average, and by at most 4. The forces leave out the grid's response. Adding it, on a finer grid, moved 34 structures' free energies by 0.3 kJ/mol on average (0.4% of a typical barrier), and by at most 3.", "separate_reactants": {"about": "The zero of every level is the cluster alone at 1 mol/L, and the etchant together with its waters at 1 mol/L, each in the continuum. That leaves out the coming together of HSO₄⁻ and H₃O⁺ from a dilute bath, whose free energy is +21 kJ/mol by ωB97M-V at 1 mol/L, from three waters round each.", "cluster": {"centre": "Si2", "centre's_charge": 1.97, "centre's_neighbours": [{"atoms": "Si2–O5", "group": "OH, which leaves", "length_ang": 1.635, "bond_order": 0.75, "charge": -0.92, "hydrogen_bonds_accepted": 0}, {"atoms": "Si2–O1", "group": "OH", "length_ang": 1.635, "bond_order": 0.75, "charge": -0.92, "hydrogen_bonds_accepted": 0, "angle_from_the_leaving_atom": 114}, {"atoms": "Si2–O3", "group": "OH", "length_ang": 1.635, "bond_order": 0.75, "charge": -0.92, "hydrogen_bonds_accepted": 0, "angle_from_the_leaving_atom": 101}, {"atoms": "Si2–O4", "group": "OH", "length_ang": 1.635, "bond_order": 0.75, "charge": -0.92, "hydrogen_bonds_accepted": 0, "angle_from_the_leaving_atom": 114}], "highest_filled_eV": -11.397, "lowest_empty_eV": 0.559}, "etchant_with_its_waters": {"molecules": "HSO₄⁻ + H₃O⁺ + 2 H₂O", "highest_filled_eV": -10.471, "imaginary_modes_counted_as_real_per_cm": ["7i"]}}, "mechanism": "associative: the centre takes a new group, and the bond breaks afterwards", "lowest_path_found": [{"point": "the reactants' complex", "molecules": "SiH₄O₄ + HSO₄⁻ + H₃O⁺ + 2 H₂O", "free_energy_at_25_C_kJ_per_mol": {"ωB97M-V": 12.7, "PBE0-D3(BJ)": 8.9, "r²SCAN-D4": 9.3, "LC-ωPBE-D3(BJ)": 15.6, "ωB97M-V in C-PCM": 8.0}, "energy_without_thermal_terms_by_ωB97M-V_kJ_per_mol": -56.6, "centre": "Si2", "centre's_charge": 1.95, "centre's_neighbours": [{"atoms": "Si2–O5", "group": "OH, which leaves", "length_ang": 1.647, "bond_order": 0.7, "charge": -0.89, "hydrogen_bonds_accepted": 1}, {"atoms": "Si2–O1", "group": "OH", "length_ang": 1.632, "bond_order": 0.76, "charge": -0.93, "hydrogen_bonds_accepted": 0, "angle_from_the_leaving_atom": 111}, {"atoms": "Si2–O3", "group": "OH", "length_ang": 1.633, "bond_order": 0.75, "charge": -0.93, "hydrogen_bonds_accepted": 0, "angle_from_the_leaving_atom": 107}, {"atoms": "Si2–O4", "group": "OH", "length_ang": 1.63, "bond_order": 0.76, "charge": -0.92, "hydrogen_bonds_accepted": 0, "angle_from_the_leaving_atom": 108}]}, {"point": "saddle 1", "what": "Between the two ends of its descents, Si2–O6 forms, H18 moves from O13 to O3 and H22 moves from O9 to O12.", "unstable_mode_per_cm": "186i", "that_mode_mostly_changes": ["O13–H18", "Si2–O6", "O3–H18"], "free_energy_at_25_C_kJ_per_mol": {"ωB97M-V": 50.1, "PBE0-D3(BJ)": 50.8, "r²SCAN-D4": 46.6, "LC-ωPBE-D3(BJ)": 52.8, "ωB97M-V in C-PCM": 39.7}, "energy_without_thermal_terms_by_ωB97M-V_kJ_per_mol": -11.7, "centre": "Si2", "centre's_charge": 1.91, "centre's_neighbours": [{"atoms": "Si2–O5", "group": "OH, which leaves", "length_ang": 1.64, "bond_order": 0.74, "charge": -0.9, "hydrogen_bonds_accepted": 1}, {"atoms": "Si2–O1", "group": "OH", "length_ang": 1.631, "bond_order": 0.77, "charge": -0.9, "hydrogen_bonds_accepted": 0, "angle_from_the_leaving_atom": 118}, {"atoms": "Si2–O3", "group": "OH₂", "length_ang": 1.759, "bond_order": 0.51, "charge": -0.73, "hydrogen_bonds_accepted": 0, "angle_from_the_leaving_atom": 97}, {"atoms": "Si2–O4", "group": "OH", "length_ang": 1.635, "bond_order": 0.76, "charge": -0.91, "hydrogen_bonds_accepted": 0, "angle_from_the_leaving_atom": 118}, {"atoms": "Si2–O6", "group": "O(S)", "length_ang": 2.228, "bond_order": 0.25, "charge": -0.97, "hydrogen_bonds_accepted": 0, "angle_from_the_leaving_atom": 88}], "other_changing_bonds": [{"atoms": "O3–H18", "length_ang": 1.111, "bond_order": 0.52}, {"atoms": "O9–H22", "length_ang": 1.035, "bond_order": 0.64}, {"atoms": "O12–H22", "length_ang": 1.522, "bond_order": 0.19}, {"atoms": "O13–H18", "length_ang": 1.335, "bond_order": 0.31}]}, {"point": "intermediate 1", "what": "an adduct", "molecules": "SiH₅SO₈⁻ + H₃O⁺ + 2 H₂O", "free_energy_at_25_C_kJ_per_mol": {"ωB97M-V": 41.8, "PBE0-D3(BJ)": 44.2, "r²SCAN-D4": 41.0, "LC-ωPBE-D3(BJ)": 44.0, "ωB97M-V in C-PCM": 43.8}, "energy_without_thermal_terms_by_ωB97M-V_kJ_per_mol": -35.4, "note": "It's the same molecule as intermediate 2, but for its conformer and any protons away from the centre, with a like group named as the one that leaves. So no saddle need be crossed between them.", "centre": "Si2", "centre's_charge": 1.88, "centre's_neighbours": [{"atoms": "Si2–O5", "group": "OH, which leaves", "length_ang": 1.653, "bond_order": 0.73, "charge": -0.92, "hydrogen_bonds_accepted": 0}, {"atoms": "Si2–O1", "group": "OH", "length_ang": 1.649, "bond_order": 0.74, "charge": -0.91, "hydrogen_bonds_accepted": 0, "angle_from_the_leaving_atom": 121}, {"atoms": "Si2–O3", "group": "OH₂", "length_ang": 1.923, "bond_order": 0.37, "charge": -0.69, "hydrogen_bonds_accepted": 0, "angle_from_the_leaving_atom": 88}, {"atoms": "Si2–O4", "group": "OH", "length_ang": 1.676, "bond_order": 0.67, "charge": -0.88, "hydrogen_bonds_accepted": 1, "angle_from_the_leaving_atom": 116}, {"atoms": "Si2–O6", "group": "O(S)", "length_ang": 1.794, "bond_order": 0.53, "charge": -0.96, "hydrogen_bonds_accepted": 0, "angle_from_the_leaving_atom": 96}]}, {"point": "intermediate 2", "what": "an adduct", "molecules": "SiH₅SO₈⁻ + H₃O⁺ + 2 H₂O", "free_energy_at_25_C_kJ_per_mol": {"PBE0-D3(BJ)": 45.7, "r²SCAN-D4": 42.3, "LC-ωPBE-D3(BJ)": 45.3, "ωB97M-V in C-PCM": 45.6}, "energy_without_thermal_terms_by_ωB97M-V_kJ_per_mol": -32.9, "note": "It's the same molecule as intermediate 1, but for its conformer and any protons away from the centre, with a like group named as the one that leaves. So no saddle need be crossed between them.", "centre": "Si2", "centre's_charge": 1.88, "centre's_neighbours": [{"atoms": "Si2–O5", "group": "OH₂, which leaves", "length_ang": 1.912, "bond_order": 0.37, "charge": -0.68, "hydrogen_bonds_accepted": 0}, {"atoms": "Si2–O1", "group": "OH", "length_ang": 1.649, "bond_order": 0.74, "charge": -0.93, "hydrogen_bonds_accepted": 0, "angle_from_the_leaving_atom": 85}, {"atoms": "Si2–O3", "group": "OH", "length_ang": 1.682, "bond_order": 0.66, "charge": -0.86, "hydrogen_bonds_accepted": 1, "angle_from_the_leaving_atom": 88}, {"atoms": "Si2–O4", "group": "OH", "length_ang": 1.649, "bond_order": 0.74, "charge": -0.91, "hydrogen_bonds_accepted": 0, "angle_from_the_leaving_atom": 85}, {"atoms": "Si2–O9", "group": "O(S)", "length_ang": 1.794, "bond_order": 0.53, "charge": -0.96, "hydrogen_bonds_accepted": 0, "angle_from_the_leaving_atom": 177}]}, {"point": "saddle 2", "what": "Between the two ends of its descents, Si2–O5 breaks.", "unstable_mode_per_cm": "111i", "that_mode_mostly_changes": ["Si2–O5"], "free_energy_at_25_C_kJ_per_mol": {"ωB97M-V": 45.6, "PBE0-D3(BJ)": 49.8, "r²SCAN-D4": 46.3, "LC-ωPBE-D3(BJ)": 50.7, "ωB97M-V in C-PCM": 41.7}, "energy_without_thermal_terms_by_ωB97M-V_kJ_per_mol": -21.3, "centre": "Si2", "centre's_charge": 1.91, "centre's_neighbours": [{"atoms": "Si2–O5", "group": "OH₂, which leaves", "length_ang": 2.422, "bond_order": 0.16, "charge": -0.75, "hydrogen_bonds_accepted": 0}, {"atoms": "Si2–O1", "group": "OH", "length_ang": 1.626, "bond_order": 0.78, "charge": -0.9, "hydrogen_bonds_accepted": 0, "angle_from_the_leaving_atom": 80}, {"atoms": "Si2–O3", "group": "OH", "length_ang": 1.659, "bond_order": 0.7, "charge": -0.87, "hydrogen_bonds_accepted": 1, "angle_from_the_leaving_atom": 80}, {"atoms": "Si2–O4", "group": "OH", "length_ang": 1.636, "bond_order": 0.75, "charge": -0.91, "hydrogen_bonds_accepted": 0, "angle_from_the_leaving_atom": 78}, {"atoms": "Si2–O9", "group": "O(S)", "length_ang": 1.705, "bond_order": 0.61, "charge": -0.95, "hydrogen_bonds_accepted": 0, "angle_from_the_leaving_atom": 177}]}, {"point": "the products' complex", "molecules": "SiH₃SO₇⁻ + H₃O⁺ + 3 H₂O", "free_energy_at_25_C_kJ_per_mol": {"ωB97M-V": 20.8, "PBE0-D3(BJ)": 16.2, "r²SCAN-D4": 16.8, "LC-ωPBE-D3(BJ)": 21.7, "ωB97M-V in C-PCM": 15.6}, "energy_without_thermal_terms_by_ωB97M-V_kJ_per_mol": -43.7, "centre": "Si2", "centre's_charge": 1.95, "centre's_neighbours": [{"atoms": "Si2–O5", "group": "OH₂, which leaves", "length_ang": 3.668, "bond_order": 0, "charge": -0.76, "hydrogen_bonds_accepted": 1}, {"atoms": "Si2–O1", "group": "OH", "length_ang": 1.626, "bond_order": 0.77, "charge": -0.91, "hydrogen_bonds_accepted": 0}, {"atoms": "Si2–O3", "group": "OH", "length_ang": 1.616, "bond_order": 0.79, "charge": -0.93, "hydrogen_bonds_accepted": 0}, {"atoms": "Si2–O4", "group": "OH", "length_ang": 1.623, "bond_order": 0.76, "charge": -0.91, "hydrogen_bonds_accepted": 1}, {"atoms": "Si2–O9", "group": "O(S)", "length_ang": 1.675, "bond_order": 0.64, "charge": -0.96, "hydrogen_bonds_accepted": 0}]}], "barrier": {"at_25_C_kJ_per_mol": {"ωB97M-V": 50.1, "PBE0-D3(BJ)": 50.8, "r²SCAN-D4": 46.6, "LC-ωPBE-D3(BJ)": 52.8}, "range_over_the_methods_kJ_per_mol": 9.0, "that_range_as_percent_of_ωB97M-V's_barrier": 18, "by_ωB97M-V_it_runs": "from the separate reactants to saddle 1", "its_parts_by_ωB97M-V_kJ_per_mol": {"energy_in_a_vacuum": -109.2, "the_continuum": 97.5, "zero_point_energy": 6.4, "thermal_enthalpy": -1.7, "minus_T_times_entropy": 57.1}, "the_same_rise_by_the_structures'_B3LYP-D4_kJ_per_mol": 50.8}, "rates": [{"celsius": 25, "barrier_by_ωB97M-V_kJ_per_mol": 50.1, "log10_of_the_rate_per_second_with_1_mol_per_L_of_etchant_with_its_parts_together": {"ωB97M-V": 4.0, "PBE0-D3(BJ)": 3.9, "r²SCAN-D4": 4.6, "LC-ωPBE-D3(BJ)": 3.5, "ωB97M-V in C-PCM": 5.1}}, {"celsius": 80, "barrier_by_ωB97M-V_kJ_per_mol": 60.9, "log10_of_the_rate_per_second_with_1_mol_per_L_of_etchant_with_its_parts_together": {"ωB97M-V": 3.9, "PBE0-D3(BJ)": 3.8, "r²SCAN-D4": 4.4, "LC-ωPBE-D3(BJ)": 3.5, "ωB97M-V in C-PCM": 4.7}}, {"celsius": 160, "barrier_by_ωB97M-V_kJ_per_mol": 76.6, "log10_of_the_rate_per_second_with_1_mol_per_L_of_etchant_with_its_parts_together": {"ωB97M-V": 3.7, "PBE0-D3(BJ)": 3.6, "r²SCAN-D4": 4.1, "LC-ωPBE-D3(BJ)": 3.4, "ωB97M-V in C-PCM": 4.4}}], "net_reaction": {"about": "That bond's reaction with the neutral reagent, between separate molecules in the continuum with no explicit water, each at 1 mol/L but for water, which is pure. Against eight measured equilibria, ωB97M-V's net reactions are 28 kJ/mol (109%) too favourable for the four in which HF replaces a borate's OH, and 6 (47%) off on average for the rest.", "smiles": "O=S(=O)(O)O + O[Si](O)(O)O >> O + O=S(=O)(O)O[Si](O)(O)O", "free_energy_at_25_C_kJ_per_mol": {"ωB97M-V": 14.4, "PBE0-D3(BJ)": 14.3, "r²SCAN-D4": 15.1, "LC-ωPBE-D3(BJ)": 12.9, "CCSD(T)": 13.0, "ωB97M-V in C-PCM": 14.3}, "energy_without_thermal_terms_by_ωB97M-V_kJ_per_mol": -3.3}, "other_saddles_or_held_points": {"about": "These are the structures' own B3LYP-D4 energies, with no thermal terms, above the reactants' complex. None is on the paths above.", "list": [{"between": ["the reactants' complex", "intermediate 2"], "is_a_saddle": true, "energy_kJ_per_mol": 61.0, "changing_bonds_ang": ["Si–O 2.15", "O–H 1.20", "O–H 1.04", "O–H 1.49", "O–H 1.22"]}, {"between": ["the reactants' complex", "an adduct"], "is_a_saddle": true, "energy_kJ_per_mol": 70.8, "changing_bonds_ang": ["Si–O 2.17", "O–H 1.41", "O–H 1.07"]}]}, "starts_in_the_search": 9443, "series": ["Si–OH, with OH or OSiH₃ on the centre, in which what changes is the number of OSiH₃ groups on the centre", "Si–OH, with OH or F on the centre, in which what changes is the number of F groups on the centre", "Si(OH)₃ bound to a precursor's leftover group, in which what changes is the group that leaves", "Si–OH, with OH or CH₃ on the centre, in which what changes is the number of CH₃ groups on the centre", "Si(OH)₃–OH with each etchant"], "structures_ang": {"the separate cluster": ["O -0.570 -1.533 0.011", "Si 0.000 -0.001 0.001", "O -1.111 1.107 -0.460", "O 1.263 -0.134 -1.029", "O 0.416 0.558 1.480", "H -1.345 -1.737 0.555", "H -1.536 1.007 -1.324", "H 1.793 0.654 -1.218", "H 1.091 0.079 1.984"], "the reactants' complex": ["O 2.119 -0.251 -0.993", "Si 1.222 1.054 -1.386", "O 1.363 2.282 -0.319", "O 1.673 1.569 -2.866", "O -0.378 0.668 -1.460", "O -1.948 1.826 0.290", "S -1.589 1.309 1.745", "O -0.121 1.346 1.848", "O -2.273 2.223 2.629", "O -2.095 -0.072 1.839", "O -0.761 -2.100 0.936", "O -0.989 -1.969 -1.662", "O 1.445 -0.953 1.584", "H 2.021 -0.588 -0.073", "H 0.930 2.133 0.549", "H 2.598 1.804 -3.031", "H -0.627 -0.276 -1.626", "H 0.186 -1.802 1.178", "H 1.011 -0.130 1.904", "H -1.344 -1.337 1.272", "H -1.394 1.358 -0.416", "H -0.359 -2.509 -2.169", "H -1.869 -2.208 -1.997", "H -0.840 -2.109 -0.075", "H 2.019 -1.269 2.300"], "saddle 1": ["O -0.669 -0.469 -3.008", "Si -0.516 -0.455 -1.384", "O -2.037 -1.282 -1.073", "O 0.338 -1.609 -0.602", "O -0.886 0.924 -0.576", "O 1.483 0.428 -1.819", "S 2.234 1.539 -1.173", "O 1.294 2.516 -0.620", "O 3.017 0.903 0.030", "O 3.253 2.079 -2.040", "O -1.054 0.290 2.107", "O 1.706 0.090 2.063", "O -2.557 -1.795 1.260", "H 0.022 -0.011 -3.509", "H -2.836 -0.968 -1.529", "H 1.296 -1.488 -0.549", "H -0.217 1.650 -0.570", "H -2.293 -1.551 -0.026", "H 0.723 0.181 2.120", "H -1.424 0.937 2.729", "H -1.115 0.703 1.215", "H 2.417 0.604 0.819", "H 2.053 0.535 2.851", "H -2.184 -2.652 1.526", "H -2.046 -1.101 1.759"], "intermediate 1": ["O -0.625 -1.127 -2.888", "Si -0.240 -0.463 -1.429", "O -1.533 -1.704 -0.729", "O 0.842 -1.213 -0.392", "O -1.152 0.748 -0.769", "O 0.986 0.612 -2.176", "S 2.015 1.533 -1.435", "O 1.214 2.395 -0.540", "O 2.887 0.631 -0.670", "O 2.705 2.278 -2.471", "O 0.297 -0.737 2.118", "O 0.789 1.730 2.078", "O -2.276 -1.213 1.801", "H -0.149 -0.756 -3.646", "H -2.307 -1.864 -1.294", "H 1.744 -0.826 -0.434", "H -0.686 1.602 -0.726", "H -1.870 -1.541 0.198", "H 0.986 1.981 1.140", "H -0.699 -0.871 2.157", "H 0.552 -1.028 1.181", "H 1.586 1.953 2.583", "H 0.496 0.296 2.144", "H -2.889 -0.466 1.899", "H -2.672 -1.948 2.299"], "intermediate 2": ["O 0.504 -1.235 -0.959", "Si -1.049 -1.005 -0.453", "O -1.329 0.255 0.625", "O -2.246 -2.119 -0.666", "O -0.534 -2.070 1.049", "O 0.449 0.742 -2.941", "S -0.890 1.183 -2.529", "O -1.741 1.586 -3.633", "O -1.584 -0.066 -1.885", "O -0.816 2.199 -1.458", "O 1.785 -1.333 2.173", "O 0.732 1.077 1.958", "O 1.484 2.479 0.007", "H 0.748 -0.702 -1.742", "H -1.549 1.092 0.174", "H 0.330 -1.842 1.499", "H -1.201 -2.221 1.739", "H -2.850 -1.932 -1.400", "H 1.985 -1.669 3.063", "H 1.148 1.649 1.184", "H 2.559 -1.553 1.628", "H -0.140 0.743 1.554", "H 1.281 0.246 2.089", "H 0.696 2.396 -0.588", "H 2.227 2.102 -0.491"], "saddle 2": ["O -2.798 -1.407 0.587", "Si -1.348 -0.899 0.054", "O -1.264 0.579 -0.694", "O -0.035 -1.270 0.957", "O -1.625 0.567 1.962", "O -0.500 -0.553 -3.132", "S -0.211 -1.842 -2.501", "O 1.124 -1.875 -1.889", "O -1.234 -1.952 -1.282", "O -0.501 -2.993 -3.329", "O 0.929 1.616 2.505", "O 2.539 0.389 -1.237", "O 0.906 1.929 -0.082", "H -3.110 -1.031 1.423", "H -1.169 0.503 -1.670", "H -2.169 1.343 1.755", "H -0.756 0.934 2.236", "H 0.664 -1.750 0.483", "H 1.574 0.972 2.840", "H 2.046 -0.434 -1.475", "H 1.034 2.406 3.060", "H 1.621 1.307 -0.528", "H 3.265 0.100 -0.661", "H 1.000 1.852 0.923", "H 0.017 1.507 -0.306"], "the products' complex": ["O -1.300 -2.493 1.312", "Si -0.282 -1.428 0.623", "O 1.145 -2.106 0.283", "O -0.112 -0.182 1.648", "O -2.293 1.155 2.278", "O -2.941 0.296 -0.300", "S -1.905 0.219 -1.323", "O -1.090 1.439 -1.385", "O -0.888 -0.925 -0.855", "O -2.375 -0.230 -2.615", "O 2.464 -0.888 -1.786", "O 1.517 1.506 -1.285", "O 1.879 1.631 1.205", "H -1.566 -3.291 0.832", "H 1.685 -1.723 -0.451", "H -2.859 0.731 2.942", "H -2.722 0.969 1.415", "H -0.921 0.309 1.986", "H 2.212 -1.255 -2.650", "H 0.513 1.465 -1.389", "H 3.435 -0.921 -1.765", "H 1.698 1.618 -0.259", "H 1.890 0.603 -1.545", "H 1.168 1.007 1.495", "H 1.647 2.492 1.587"]}, "run_times": ["search by a learned potential (OrbMol-v2) plus a model of solvation (25 atoms): 677 s on 32 vCPUs (AMD EPYC).", "convergence of saddles, with the descents to their ends, by B3LYP-D4 in C-PCM water, in PySCF, 5 runs (25 atoms): 241 to 891 s each on 8 vCPUs (AMD EPYC, Intel Xeon).", "relaxation of the lowest candidates by B3LYP-D4 in C-PCM water, in PySCF, 4 runs (25 atoms): 342 to 491 s each on 8 vCPUs (AMD EPYC).", "vibrations by B3LYP-D4 in C-PCM water, in PySCF, 8 runs (13 to 25 atoms): 125 to 953 s each on 16 vCPUs (AMD EPYC, Intel Xeon).", "def2-TZVPD single points in PySCF, in four functionals in SMD water, and in ωB97M-V also in C-PCM and a vacuum, 12 runs (3 to 25 atoms): 18 to 1,240 s each on 4 vCPUs (AMD EPYC, Intel Xeon).", "search by a learned potential (OrbMol-v2) plus a model of solvation, 3 runs (3 to 9 atoms): 10 to 208 s each on 4 vCPUs (AMD EPYC).", "relaxation of the lowest candidates by B3LYP-D4 in C-PCM water, in PySCF, 5 runs (3 to 16 atoms): 17 to 214 s each on 4 vCPUs (AMD EPYC).", "vibrations by B3LYP-D4 in C-PCM water, in PySCF, 3 runs (3 to 9 atoms): 7 to 86 s each on 4 vCPUs (AMD EPYC).", "search by a learned potential (OrbMol-v2) plus a model of solvation, 2 runs (13 to 16 atoms): 52 to 403 s each on 16 vCPUs (AMD EPYC)."]}